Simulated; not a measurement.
{"formula": "UAs2", "space_group": "P4/nmm", "property": "relaxed structure and ground state", "method": {"name": "PBEsol", "program": "VASP 6.6.1", "in_general": "The crystal is relaxed with density functional theory in VASP, a plane-wave PAW code, using PBEsol, a GGA functional, with spin. DFT starts from a learned potential's guess (PET-MAD or PET-OMat) where that lies near the starting structure, and from the starting structure too where the guess goes far. A few collinear magnetic orders are tried wherever a moment survives, and the relaxation keeps the starting symmetry unless such an order lowers it. All this is at 0 K, for perfectly ordered crystals, without zero-point energy, spin–orbit coupling, a Hubbard U or long-range dispersion forces. VASP gives the energies, forces and stresses, and our own optimiser moves the atoms and the cell, with the stress corrected for the finite cutoff.", "caveats": ["The moments on uranium are the spins alone, without the orbital moment, which opposes the spin and is usually as large or larger. The real moments on uranium, and their order, may be quite different, and in many such metals they vanish.", "Spin–orbit coupling, which is left out, splits the 5f bands of uranium, and DFT can miss strong correlation in them, so the real states at the Fermi level may be quite different."]}, "notes": ["The moments on uranium are the spins alone, without the orbital moment, which opposes the spin and is usually as large or larger. The real moments on uranium, and their order, may be quite different, and in many such metals they vanish.", "Uranium has no stable isotope, so this crystal is radioactive."], "structure": {"origin_choice": 2, "cell": {"a": 3.91, "c": 7.91}, "sites": [["U", "2c", 0.25, 0.25, 0.2838], ["As", "2a", 0.75, 0.25, 0], ["As", "2c", 0.25, 0.25, 0.6446]], "relaxed_in": "PBEsol", "starting_structure": "a measured one from the Crystallography Open Database", "before_relaxation": {"space_group": "P4/nmm", "origin_choice": 2, "cell": {"a": 3.954, "c": 8.116}, "sites": [["U", "2c", 0.25, 0.25, 0.2827], ["As", "2a", 0.75, 0.25, 0], ["As", "2c", 0.25, 0.25, 0.641]]}}, "values": {"volume_Å3_per_atom": 20.16, "density_g_per_cm3": 10.65, "formation_energy_eV_per_atom": -0.62, "band_gap_eV": 0.0, "magnetic_order": "antiferromagnetic", "net_spin_moment_μB_per_formula_unit": 0.0, "largest_atomic_spin_moment_μB": 1.28}, "measured": ["Measured at an unlisted temperature: a = 3.954 Å and c = 8.116 Å (Journal de Physique (Paris) 26, 561, 1965; COD 1541347). The relaxed volume is 4.7% smaller. In the measured cell, the relaxed fractional coordinates put every atom within 0.03 Å of its measured place."], "notes_on_the_results": {"notes": ["Relaxed UAs₂: space group P4/nmm, 6 atoms in the primitive cell, 20.16 Å³ per atom, 10.65 g/cm³", "Neighbours: U has 9 As (4 at 2.82, 1 at 2.85 and 4 at 2.98 Å). As1 has 4 As at 2.76 Å and 4 U at 2.98 Å. As2 has 5 U (4 at 2.82 and 1 at 2.85 Å). The shortest U–U distance is 3.91 Å.", "Formation energy: −0.620 eV per atom, from α-U (space group Cmcm) and grey As (space group R-3m).", "Magnetism: antiferromagnetic, with no net moment. Spins are parallel out to 4.40 Å, and opposed in all of the U–U pairs at 5.27 Å and in none at 5.53 Å. The spins form (001) layers 3.4 to 4.5 Å apart, two up and two down. The moments within atomic spheres, whose radii are about 0.4 of each atom's shortest bond and so grow with it, are U ±1.28, As2 ±0.06 μB.", "This is the lowest state found from seven collinear starts. On the structure relaxed from parallel spins, rougher runs with fewer k-points give the states these energies in meV per U, by the share of U–U pairs that are opposed: this order (none at 3.91 Å, none at 4.40 Å and all at 5.29 Å), −6.3; parallel, 0; none at 3.91 Å, all at 4.40 Å and all at 5.29 Å, +14.2; none at 3.91 Å, all at 4.40 Å and none at 5.29 Å, +14.6; all at 3.91 Å, half at 4.40 Å and half at 5.29 Å, +45. With each relaxed and with the full k-points, this state lies 7.5 meV per U below parallel spins. The list leaves out further states, from +52 up.", "Band gap (PBEsol): none, so it is a metal. The density of states at the Fermi level, averaged over about 0.1 eV, is 1.60 per eV per atom. Spin–orbit coupling, which is left out, splits the 5f bands of uranium, and DFT can miss strong correlation in them, so the real states at the Fermi level may be quite different."]}, "run_times": {"this_calculation": ["VASP, PBEsol single point, 13 runs: from 20 s (6 atoms, 192 k-points, light settings) to 6.6 min (12 atoms, 192 k-points, spin-polarised) on 16 vCPUs, summing to 25 min.", "The learned potential PET-OMat, finite-difference Hessian to precondition DFT's relaxation, 3 runs: from 8 s to 11 s (both of those: 12 atoms) on 4 vCPUs (AMD EPYC), summing to 29 s.", "VASP, PBEsol relaxation, 3 runs (spin-polarised): from 2.3 min (6 atoms, 192 k-points, 4 steps) to 12 min (12 atoms, 90 k-points, 5 steps) on 16 vCPUs, summing to 20 min.", "VASP, PBEsol single point with band energies (12 atoms, 196 k-points, bands at 75 k-points, spin-polarised): 7.2 min on 16 vCPUs (AMD EPYC).", "Together these used 14 vCPU-hours."]}}